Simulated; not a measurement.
{"formula": "W4Ir5Zn", "space_group": "P4/mmm", "property": "relaxed structure and formation energy", "method": {"name": "r²SCAN", "program": "our DFT code", "known_error": "On alloys and other crystals with few anions or none in our tests, it missed measured formation enthalpies by 0.05 eV per atom and volumes by 1.5% on average. Its competing phases and elements may have used any of our builds. Put on one zero, their energies agreed within 0.13 meV per atom in nine of ten, but about one magnetic run in fifty ended in another state."}, "notes": ["A learned potential took the relaxation's first steps, and DFT finished it. No distortion of lower symmetry was looked for, except any that an order of spins or orbitals brings, so the crystal may be unstable against one.", "The values with spin–orbit coupling rest on a further run, with no atom moved. All the others leave it out. In our tests on six compounds, our DFT code and VASP differed by 0.01 eV per atom on average in the coupling's effect on the formation energy.", "The hull is built from a list of measured and predicted phases of these elements, in the same method. Most of those were relaxed by a learned potential and then loosely by DFT, which in a few left the potential's cell as it was.", "In our tests the cohesive energies of 22 transition metals missed by 0.4 eV per atom on average, and a compound carries its elements' errors in proportion.", "The states at the Fermi level are averaged over about 0.1 eV.", "A label such as W1 counts that element's sites, in the structure's order.", "The formation energy is relative to bcc W, fcc Ir and hcp Zn.", "Our list of phases has no other structure of this formula, so none was compared."], "structure": {"cell": {"a": 2.783, "c": 18.915}, "sites": [["W", "2g", 0, 0, 0.1028], ["W", "2g", 0, 0, 0.3086], ["Ir", "1c", 0.5, 0.5, 0], ["Ir", "2h", 0.5, 0.5, 0.2043], ["Ir", "2h", 0.5, 0.5, 0.4047], ["Zn", "1b", 0, 0, 0.5]], "relaxed_in": "r²SCAN", "before_relaxation": {"source": "a calculated one from the Alexandria database", "space_group": "P4/mmm", "cell": {"a": 2.803, "c": 19.13}, "sites": [["W", "2g", 0, 0, 0.1026], ["W", "2g", 0, 0, 0.3075], ["Ir", "1c", 0.5, 0.5, 0], ["Ir", "2h", 0.5, 0.5, 0.2038], ["Ir", "2h", 0.5, 0.5, 0.4031], ["Zn", "1b", 0, 0, 0.5]]}}, "values": {"formation_energy_eV_per_atom": -0.309, "energy_above_hull_meV_per_atom": 6, "cohesive_energy_eV_per_atom": 7.21, "band_gap_eV": 0.0, "states_at_fermi_level_per_eV_per_atom": 0.41, "unenhanced_sommerfeld_coefficient_mJ_per_K2_per_mol_of_atoms": 0.96, "density_g_per_cm3": 19.97, "volume_Å3_per_atom": 14.65, "magnetic_order": "none", "formation_energy_with_spin_orbit_eV_per_atom": -0.295, "band_gap_with_spin_orbit_eV": 0.0, "states_at_fermi_level_with_spin_orbit_per_eV_per_atom": 0.42, "dimensions_of_bonding": 3, "is_polar": false, "nearest_neighbours_Å": {"Ir–Zn": 2.67, "W–Ir": 2.68}, "neighbours": {"W1": "8 Ir (4 at 2.75 and 4 at 2.77 Å) and 4 W at 2.78 Å [cuboctahedron]", "W2": "8 Ir (4 at 2.68 and 4 at 2.79 Å) and 4 W at 2.78 Å [cuboctahedron]", "Ir1": "8 W at 2.77 Å and 4 Ir at 2.78 Å [cuboctahedron]", "Ir2": "8 W (4 at 2.75 and 4 at 2.79 Å) and 4 Ir at 2.78 Å [cuboctahedron]", "Ir3": "4 Zn at 2.67 Å, 4 W at 2.68 Å and 4 Ir at 2.78 Å [cuboctahedron]", "Zn": "8 Ir at 2.67 Å and 4 Zn at 2.78 Å [cuboctahedron]"}, "shortest_distances_of_other_pairs_Å": {"W–Zn": 3.62}, "lowest_mixture_of_other_formulas": [{"formula": "WIr", "space_group": "Pmma", "share_of_atoms": 0.6, "formation_energy_eV_per_atom": -0.301, "structure_is_from": "the Materials Project"}, {"formula": "WIr2Zn", "space_group": "P4/mmm", "share_of_atoms": 0.4, "formation_energy_eV_per_atom": -0.336, "structure_is_from": "Alexandria"}], "energy_above_that_mixture_meV_per_atom": 6}, "notes_on_the_results": {"notes": ["No lower state came from starting with parallel spins."]}, "run_times": {"relaxation_and_ground_state": ["The learned potential PET-MAD, first guess at the structure, which DFT may not use (10 atoms): 11 s on 4 vCPUs (AMD EPYC).", "Our DFT code, r²SCAN single point, 5 runs (10 atoms): from 12 s (242 k-points, light settings) to 22 s (676 k-points) on 4 vCPUs (AMD EPYC), summing to 84 s.", "Our DFT code, r²SCAN relaxation (10 atoms, 242 k-points, 6 steps): 26 s on 4 vCPUs (AMD EPYC).", "Our DFT code, r²SCAN relaxation (10 atoms, 676 k-points, 4 steps): 13 s on 16 vCPUs (AMD EPYC).", "Our DFT code, r²SCAN single point with band energies (10 atoms, 392 k-points, bands at 177 k-points): 13 s on 16 vCPUs (AMD EPYC).", "Our DFT code, r²SCAN single point with density of states (10 atoms, 162 k-points, 1,296-point k-mesh for the density of states): 28 s on 4 vCPUs (AMD EPYC).", "Our DFT code, r²SCAN+SOC single point with density of states (10 atoms, 162 k-points, 1,296-point k-mesh for the density of states): 33 s on 16 vCPUs (AMD EPYC).", "Together these used 26 vCPU-minutes."]}}